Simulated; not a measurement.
{"formula": "Yb(H2PO2)3", "space_group": "C2/m", "property": "electric field gradients and quadrupole couplings", "method": {"name": "r²SCAN+rVV10", "program": "dft", "known_error": "In our tests on 74 crystals, none a known magnet or with a U, 83 quadrupole couplings lay typically 10% from the measured ones, but small ones can be far off, and in four salts with nearly degenerate d orbitals Fe's Mössbauer splittings were mostly 1.6 to 3 times too large."}, "notes": ["The gradients are for atoms at rest. Vzz is the tensor's principal value of largest size. A coupling is the size of eQVzz/h, for the isotope's tabulated quadrupole moment Q (Stone, IAEA, INDC(NDS)-0833, 2021). A site's number counts its element's sites in the structure's order.", "Spin–orbit coupling is left out, which can move the gradients at and beside Yb. In our tests it moved some heavy elements' by next to nothing, and Bi's in Bi₂Se₃ by over half.", "The gradients are those of the magnetic state, whose order, uneven filling of the orbitals or slight distortion can give a site a gradient or an asymmetry that the structure's symmetry forbids. Where it makes a site's atoms differ, the largest is given. An NQR line leaves out the hyperfine field of that order, which would split it.", "Our tests had no ²H. Where water or a CH₃, NH₃ or NH₄ group turns, a measured coupling is an average, and can be far smaller.", "The remaining notes are on the crystal's structure and ground state.", "r²SCAN binds trivalent Yb too weakly, by about 0.6 eV for each Yb atom beyond its usual error, and divalent YbCl₂ by 0.4, in our tests against measurement. It also puts Yb's filled 4f levels too high, which narrows the gap of a compound of divalent Yb or closes it.", "Beside the open 4f shell of trivalent Ce, Eu or Yb, the gap in r²SCAN+rVV10 usually opens at the 4f levels, and was 4 to 8 times too narrow in our tests on five oxides.", "With spin–orbit coupling a gap in r²SCAN+rVV10 is usually too narrow, so it needn't be nearer the real one than the gap without.", "r²SCAN+rVV10 can choose the wrong magnetic order, or give one to a crystal that really has none."], "caution": "Some of these results are doubtful; see the notes after them.", "structure": {"cell": {"a": 13.628, "b": 5.692, "c": 11.807, "beta": 121.99}, "sites": [["Yb", "2a", 0, 0, 0], ["Yb", "2c", 0, 0, 0.5], ["H", "4i", 0.2021, 0, 0.3856], ["H", "4i", 0.2839, 0, 0.2639], ["H", "4i", 0.3297, 0, 0.648], ["H", "4i", 0.4771, 0, 0.2222], ["H", "8j", 0.237, 0.1954, 0.8724], ["P", "4i", 0.1672, 0, 0.8545], ["P", "4i", 0.3098, 0, 0.3963], ["P", "4i", 0.4212, 0, 0.7821], ["O", "4i", 0.0622, 0, 0.7139], ["O", "4i", 0.1434, 0, 0.9662], ["O", "8j", 0.0847, 0.2745, 0.154], ["O", "8j", 0.1281, 0.2735, 0.5369]], "relaxed_in": "r²SCAN+rVV10", "starting_structure": "a measured one from the Crystallography Open Database"}, "values": {"sites": {"Yb1": {"Vzz_1e21_V_per_m2": null}, "Yb2": {"Vzz_1e21_V_per_m2": null}, "H1": {"Vzz_1e21_V_per_m2": 1.65, "asymmetry": 0.01, "isotope": "2H", "quadrupole_coupling_size_MHz": 0.114, "highest_NQR_line_MHz": 0.085}, "H2": {"Vzz_1e21_V_per_m2": 1.66, "asymmetry": 0.0, "isotope": "2H", "quadrupole_coupling_size_MHz": 0.115, "highest_NQR_line_MHz": 0.086}, "H3": {"Vzz_1e21_V_per_m2": 1.67, "asymmetry": 0.01, "isotope": "2H", "quadrupole_coupling_size_MHz": 0.115, "highest_NQR_line_MHz": 0.087}, "H4": {"Vzz_1e21_V_per_m2": 1.64, "asymmetry": 0.01, "isotope": "2H", "quadrupole_coupling_size_MHz": 0.113, "highest_NQR_line_MHz": 0.085}, "H5": {"Vzz_1e21_V_per_m2": 1.61, "asymmetry": 0.02, "isotope": "2H", "quadrupole_coupling_size_MHz": 0.111, "highest_NQR_line_MHz": 0.084}, "P1": {"Vzz_1e21_V_per_m2": -2.3, "asymmetry": 0.51}, "P2": {"Vzz_1e21_V_per_m2": -1.98, "asymmetry": 0.28}, "P3": {"Vzz_1e21_V_per_m2": -1.82, "asymmetry": 0.3}, "O1": {"Vzz_1e21_V_per_m2": 8.09, "asymmetry": 0.29, "Vzz_axis": "towards a neighbouring P", "isotope": "17O", "quadrupole_coupling_size_MHz": 5.01, "highest_NQR_line_MHz": 1.48}, "O2": {"Vzz_1e21_V_per_m2": 8.1, "asymmetry": 0.27, "Vzz_axis": "towards a neighbouring P", "isotope": "17O", "quadrupole_coupling_size_MHz": 5.01, "highest_NQR_line_MHz": 1.48}, "O3": {"Vzz_1e21_V_per_m2": 8.26, "asymmetry": 0.04, "Vzz_axis": "towards a neighbouring P", "isotope": "17O", "quadrupole_coupling_size_MHz": 5.12, "highest_NQR_line_MHz": 1.53}, "O4": {"Vzz_1e21_V_per_m2": 8.1, "asymmetry": 0.11, "Vzz_axis": "towards a neighbouring P", "isotope": "17O", "quadrupole_coupling_size_MHz": 5.01, "highest_NQR_line_MHz": 1.5}}}, "ground_state": {"method": "r²SCAN+rVV10", "program": "dft", "energy_above_hull_meV_per_atom": 62, "magnetic_order": "ferromagnetic", "kind_of_order_is_decided_in_this_method": false}, "notes_on_the_results": {"notes": ["In 10²¹ V/m², Vzz comes out as +4.39 (asymmetry 0.62) at Yb1 and +2.73 (asymmetry 0.51) at Yb2. That isn't given as a value, since the f shell may be partly filled, and this calculation can't be relied on for which of its orbitals are filled.", "By Löwdin's projections, O2's p orbital along the axis of Vzz holds 1.55 electrons, and the two across it 1.77 each on average; O3's p orbital along the axis of Vzz holds 1.55 electrons, and the two across it 1.77 each on average; O4's p orbital along the axis of Vzz holds 1.55 electrons, and the two across it 1.77 each on average. These counts move charge from anions to cations, so they compare only between sites with like neighbours, and to about 0.03 electron. In our tests such counts followed large changes of a gradient, but not always those of about 10%.", "The remaining notes are on the crystal's structure and ground state.", "Its volume ends 5% smaller than in the measured structure from which it began. The calculation leaves out thermal and zero-point expansion.", "The magnetic order is undecided, since the lowest states are too close to rank with confidence."]}, "run_times": {"this_property": ["r²SCAN+rVV10 single point with electric field gradients (32 atoms, 192 k-points, spin-polarised): 92 s on 16 vCPUs (AMD EPYC).", "r²SCAN+rVV10 single point (32 atoms, 192 k-points, spin-polarised): 1.9 min on 16 vCPUs (AMD EPYC).", "Together these used 54 vCPU-minutes."]}}